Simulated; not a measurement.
{"formula": "CaRhB4", "space_group": "Cmmm", "property": "plasma frequency and Fermi velocity", "method": {"name": "r²SCAN", "program": "The DFT code and BoltzTraP2 26.3.1", "known_error": "In our tests on 28 metals, its plasma frequencies missed the measured ones by 13% in the median and were mostly too high, most of all in the magnets Fe and FeSn, at 1.7 and 2.6 times the measured."}, "notes": ["BoltzTraP2 interpolated the bands from 275 irreducible k-points. The sums over the Fermi surface are at 300 K, without spin–orbit coupling. The plasma frequency is Drude's, unscreened. All electrons are taken to have one mean free path λ, which isn't calculated. Correlations that make electrons heavier are left out."], "structure": {"cell": {"a": 7.361, "b": 9.39, "c": 3.515}, "sites": [["Ca", "4i", 0, 0.1996, 0], ["Rh", "4g", 0.3147, 0, 0], ["B", "4h", 0.1259, 0, 0.5], ["B", "4j", 0, 0.4093, 0.5], ["B", "8q", 0.2199, 0.3418, 0.5]], "relaxed_in": "r²SCAN", "starting_structure": "a calculated one from the Alexandria database"}, "values": {"plasma_frequency_eV": 2.9, "rms_fermi_velocity_1e5_m_per_s": 5.15, "resistivity_times_mean_free_path_1e-16_ohm_m2": 31.5, "lowest_plasma_frequency_eV": 2.69, "highest_plasma_frequency_eV": 3.18, "resistivity_times_mean_free_path_along_best_axis_1e-16_ohm_m2": 26.8, "resistivity_times_mean_free_path_along_worst_axis_1e-16_ohm_m2": 35.0}, "ground_state": {"method": "r²SCAN", "program": "dft", "energy_above_hull_meV_per_atom": 101, "magnetic_order": "none"}, "notes_on_the_results": {"notes": ["The plasma frequency is 3.18 eV along a, 2.80 along c and 2.69 along b, with a root mean square of 2.90. On their own k-mesh, these sums have 0.12 states per eV and atom at the Fermi level.", "The resistivity times λ is 26.8 × 10⁻¹⁶ Ω m² along a, 34.2 along c and 35.0 along b, with a harmonic mean of 31.5."]}, "run_times": {"this_property": ["r²SCAN single point with band energies, 3 runs (12 atoms, 384 k-points): from 7 s (bands at 112 k-points) to 9 s (bands at 320 k-points) on 16 vCPUs (AMD EPYC), summing to 23 s.", "BoltzTraP2, band interpolation and Boltzmann transport, 2 runs (12 atoms, 3 bands): 4 s (112 irreducible k-points) and 4 s (275 irreducible k-points) on 4 vCPUs (AMD EPYC).", "Together these used 6.7 vCPU-minutes."]}}